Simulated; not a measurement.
{"formula": "Mg(XeF2)2(AsF6)2", "space_group": "Pbam", "property": "band gap under pressure", "method": {"name": "r²SCAN+rVV10, from cells of slightly less and more volume with the shape and atoms relaxed, at 0 K", "program": "dft", "known_error": "In our tests of r²SCAN on nine mostly stiff crystals without moments, the gap's dE/d ln V was on average 1.0 eV from the measured one and its dE/dP 7 meV per GPa, though a soft crystal's error per GPa can be many times that."}, "notes": ["Its molecules, chains or layers are only weakly bound to one another, so the modulus, and any slope per GPa, is rough.", "The slopes leave out spin–orbit coupling, which can change them.", "The remaining notes are on the crystal's structure and ground state.", "The gap of a halide in r²SCAN+rVV10 is typically 25 to 35% too narrow, by our tests.", "With spin–orbit coupling a gap in r²SCAN+rVV10 is usually too narrow, so it needn't be nearer the real one than the gap without."], "caution": "Some of these results are doubtful; see the notes after them.", "values": {"gap_slope_with_pressure_meV_per_GPa": -40.0, "gap_slope_with_log_volume_eV": 0.55, "least_direct_gap_slope_with_log_volume_eV": 0.6, "hydrostatic_bulk_modulus_GPa": 13.8}, "structure": {"cell": {"a": 9.13, "b": 13.553, "c": 5.37}, "sites": [["Mg", "2a", 0, 0, 0], ["As", "4h", 0.2328, 0.075, 0.5], ["Xe", "4g", 0.1362, 0.3362, 0], ["F", "4g", -0.0419, 0.2569, 0], ["F", "4g", 0.1731, 0.9198, 0], ["F", "4h", 0.2421, 0.2013, 0.5], ["F", "4h", 0.2945, 0.4494, 0.5], ["F", "8i", 0.0909, 0.0851, 0.2694], ["F", "8i", 0.1388, 0.5657, 0.2681]], "relaxed_in": "r²SCAN+rVV10", "starting_structure": "a measured one from the Crystallography Open Database"}, "ground_state": {"method": "r²SCAN+rVV10", "program": "dft", "energy_above_hull_meV_per_atom": 0, "band_gap_eV": 3.87, "band_gap_with_spin_orbit_eV": 3.72, "magnetic_order": "none"}, "notes_on_the_results": {"notes": ["With 2% less and more volume (steps of 0.02 in ln V), and the shape and atoms relaxed, the pressure changes by +0.30 and −0.25 GPa, which is a bulk modulus of 13.8 GPa. Each 1% of volume changes a by 0.13%, b by 0.77% and c by 0.10%.", "The r²SCAN+rVV10 gap changes by −10 meV when squeezed and by +12 meV when stretched, so dE/d ln V is 0.55 eV and dE/dP is −40.0 meV per GPa.", "The least direct gap changes by −11 meV when squeezed and by +13 meV when stretched, so its dE/d ln V is 0.60 eV and its dE/dP is −43.5 meV per GPa.", "A slope of under 1 eV in the volume is within the method's error, so even its sign is unsure.", "The remaining notes are on the crystal's structure and ground state.", "The crystal's relaxation moved far from the starting structure.", "Its volume ends 8% smaller and its cell's b ends 11% shorter than in the measured structure from which it began. The calculation leaves out thermal and zero-point expansion.", "The ground state's band edges weren't searched for again with spin–orbit coupling, so its gap with that may be too wide."]}, "run_times": {"this_property": ["r²SCAN+rVV10 relaxation in a fixed cell, 6 runs (42 atoms, 60 k-points): from 24 s (1 step) to 76 s (7 steps) on 16 vCPUs (Intel Xeon), summing to 5.9 min.", "r²SCAN+rVV10 single point with band energies, 3 runs (42 atoms, 16 k-points, bands at 28 k-points): 14 to 40 s each on 16 vCPUs, summing to 77 s.", "Together these used 1.9 vCPU-hours."]}}